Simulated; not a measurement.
{"formula": "GaPOS3", "space_group": "P1", "property": "electric field gradients and quadrupole couplings", "method": {"name": "r²SCAN", "program": "dft", "known_error": "In our tests on 74 crystals, 83 quadrupole couplings of various elements lay typically 10% from the measured ones, and within 25% four times in five, though small ones can be far off."}, "notes": ["The gradients are for atoms at rest. Vzz is the tensor's principal value of largest size. A coupling is the size of eQVzz/h, for the isotope's tabulated quadrupole moment Q (Stone, IAEA, INDC(NDS)-0833, 2021). A site's number counts its element's sites in the structure's order.", "The remaining notes are on the crystal's structure and ground state.", "The gap in r²SCAN is typically 20 to 30% too narrow, by our tests."], "caution": "Some of these results are doubtful; see the notes after them.", "structure": {"cell": {"a": 5.267, "b": 5.681, "c": 5.624, "alpha": 119.63, "beta": 115.01, "gamma": 91.4}, "sites": [["Ga", "1a", 0, 0, 0], ["P", "1a", 0.7671, 0.2409, 0.4839], ["O", "1a", 0.8597, 0.0136, 0.2656], ["S", "1a", 0.1234, 0.5986, 0.7836], ["S", "1a", 0.4222, 0.3528, 0.2632], ["S", "1a", 0.6344, 0.1056, 0.7001]], "relaxed_in": "r²SCAN", "starting_structure": "a calculated one from the Open Quantum Materials Database"}, "values": {"sites": {"Ga": {"Vzz_1e21_V_per_m2": -3.29, "asymmetry": 0.88, "Vzz_axis": "at 74° to its shortest bond (to O)", "isotope": "69Ga", "quadrupole_coupling_size_MHz": 13.6, "highest_NQR_line_MHz": 7.62}, "P": {"Vzz_1e21_V_per_m2": 0.65, "asymmetry": 0.93}, "O": {"Vzz_1e21_V_per_m2": 11.4, "asymmetry": 0.27, "isotope": "17O", "quadrupole_coupling_size_MHz": 7.03, "highest_NQR_line_MHz": 2.08}, "S1": {"Vzz_1e21_V_per_m2": 17.0, "asymmetry": 0.94, "isotope": "33S", "quadrupole_coupling_size_MHz": 28.5, "highest_NQR_line_MHz": 16.2}, "S2": {"Vzz_1e21_V_per_m2": 17.1, "asymmetry": 0.91, "isotope": "33S", "quadrupole_coupling_size_MHz": 28.7, "highest_NQR_line_MHz": 16.2}, "S3": {"Vzz_1e21_V_per_m2": 17.2, "asymmetry": 0.95, "isotope": "33S", "quadrupole_coupling_size_MHz": 28.9, "highest_NQR_line_MHz": 16.5}}}, "ground_state": {"method": "r²SCAN", "program": "dft", "energy_above_hull_meV_per_atom": 61, "magnetic_order": "none"}, "notes_on_the_results": {"notes": ["By Löwdin's projections, Ga's p orbital along the axis of Vzz holds 0.55 electrons, and the two across it 0.49 each on average. These counts move charge from anions to cations, so they compare only between sites with like neighbours, and to about 0.03 electron. In our tests an imbalance of under 0.2 electron followed the gradient poorly.", "Where the asymmetry is near 1, Vzz's sign and axis say little."]}, "run_times": {"this_property": ["r²SCAN single point with electric field gradients (6 atoms, 7×7×7 k-mesh): 18 s on 4 vCPUs (AMD EPYC).", "r²SCAN single point (6 atoms, 7×7×7 k-mesh): 26 s on 4 vCPUs (AMD EPYC).", "Together these used 2.9 vCPU-minutes."]}}